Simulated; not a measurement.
{"formula": "CaS", "space_group": "Fm-3m", "property": "relaxed structure and ground state", "method": {"name": "r²SCAN", "program": "VASP 6.6.1", "in_general": "The crystal is relaxed with density functional theory in VASP, a plane-wave PAW code, using r²SCAN, a meta-GGA functional, with spin. DFT starts from a learned potential's guess (PET-MAD or PET-OMat) where that lies near the starting structure, and from the starting structure too where the guess goes far. A few collinear magnetic orders are tried wherever a moment survives, and the relaxation keeps the starting symmetry unless such an order lowers it. All this is at 0 K, for perfectly ordered crystals, without zero-point energy, spin–orbit coupling, a Hubbard U or long-range dispersion forces. VASP gives the energies, forces and stresses, and our own optimiser moves the atoms and the cell, with the stress corrected for the finite cutoff."}, "values": {"volume_Å3_per_atom": 23.06, "density_g_per_cm3": 2.6, "formation_energy_eV_per_atom": -2.465, "cohesive_energy_eV_per_atom": 4.98, "band_gap_eV": 2.81, "least_direct_gap_eV": 3.64, "magnetic_order": "none"}, "structure": {"cell": {"a": 5.693}, "sites": [["Ca", "4a", 0, 0, 0], ["S", "4b", 0.5, 0.5, 0.5]], "relaxed_in": "r²SCAN", "starting_structure": "a measured one from the Crystallography Open Database", "before_relaxation": {"space_group": "Fm-3m", "cell": {"a": 5.69}, "sites": [["Ca", "4a", 0, 0, 0], ["S", "4b", 0.5, 0.5, 0.5]]}}, "measured": ["Measured at an unlisted temperature: a = 5.690 Å (Wyckoff, Crystal Structures, volume 1, 1963; COD 9008606). The relaxed volume is 0.2% larger."], "notes_on_the_results": {"notes": ["Relaxed CaS: space group Fm-3m, 2 atoms in the primitive cell, 23.06 Å³ per atom, 2.60 g/cm³", "Neighbours: Ca has 6 S at 2.85 Å [CaS₆ octahedron]. S has 6 Ca at 2.85 Å.", "Formation energy: −2.465 eV per atom, from fcc Ca (space group Fm-3m) and orthorhombic S₈ (space group Fddd).", "Cohesive energy: 4.98 eV per atom, from free atoms. The elements' own are Ca 2.09, S 2.93.", "Magnetism: no moments survive from a start with parallel spins.", "Band gap (r²SCAN): 2.81 eV, indirect, from Γ to X. The least direct gap is 3.64 eV, at X."]}, "run_times": {"this_calculation": ["VASP, r²SCAN single point, 2 runs (2 atoms): 16 s (5×5×5 k-mesh, spin-polarised, light settings) and 16 s (432 k-points) on 4 vCPUs (Intel Xeon).", "The learned potential PET-OMat, finite-difference Hessian to precondition DFT's relaxation (2 atoms): 13 s on 4 vCPUs (AMD EPYC).", "VASP, r²SCAN relaxation (2 atoms, 5×5×5 k-mesh, 3 steps): 28 s on 4 vCPUs (Intel Xeon).", "VASP, r²SCAN single point with band energies (2 atoms, 6×6×6 k-mesh, bands at 56 k-points): 21 s on 4 vCPUs (Intel Xeon).", "Together these used 6.3 vCPU-minutes."]}}